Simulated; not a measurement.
{"formula": "Ba3Lu2MoO9", "space_group": "P-3m1", "property": "spin–orbit splittings at the band edges", "method": {"name": "r²SCAN with spin–orbit coupling", "program": "dft", "known_error": "In our tests on 11 semiconductors with no atom heavier than tellurium, r²SCAN's split-off energies were typically 5% under the measured ones (in Carrier and Wei, arXiv:cond-mat/0403409), while its gaps are usually too narrow, and its spin splittings have had only one test against measurement (Sakano et al., arXiv:1205.3005)."}, "notes": ["The bands, and so the gap, were made self-consistent with spin–orbit coupling, with no atom moved.", "The crystal has an inversion, which with time reversal keeps every level twofold, so no band's spins are split.", "r²SCAN puts lutetium's filled 4f level too high, so it may form the valence top here or mix into it, where a real crystal's doesn't.", "The remaining notes are on the crystal's structure and ground state.", "The gap in r²SCAN is typically 20 to 30% too narrow, by our tests."], "values": {"r²SCAN_gap_without_the_coupling_eV": 1.93, "r²SCAN_gap_with_the_coupling_eV": 1.74, "valence_top_at": "Γ", "conduction_bottom_at": "Γ", "valence_spin_splitting_meV": 0, "valence_spin_splitting_coefficient_α_eV_Å": 0, "conduction_spin_splitting_meV": 0, "conduction_spin_splitting_coefficient_α_eV_Å": 0}, "structure": {"cell": {"a": 5.959, "c": 7.291}, "sites": [["Ba", "1a", 0, 0, 0], ["Ba", "2d", "1/3", "2/3", 0.3193], ["Lu", "2d", "1/3", "2/3", 0.8327], ["Mo", "1b", 0, 0, 0.5], ["O", "3e", 0.5, 0, 0], ["O", "6i", 0.1534, 0.8466, 0.6507]], "relaxed_in": "r²SCAN", "starting_structure": "a calculated one from the Materials Project"}, "ground_state": {"method": "r²SCAN", "program": "dft", "energy_above_hull_meV_per_atom": 0, "magnetic_order": "none"}, "notes_on_the_results": {"notes": ["Without the coupling, neither edge is a threefold level that lies clear of the other bands, so no split-off energy is given."]}, "run_times": {"this_property": ["r²SCAN+SOC single point with band energies (15 atoms, 4×4×4 k-mesh, with a search for the band edges over many further k-points): 14 s on 16 vCPUs (AMD EPYC)."]}}